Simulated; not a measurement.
{"formula": "Na2MnNpCl8", "space_group": "P2/m", "property": "relaxed structure and formation energy", "method": {"name": "r²SCAN+U (U = 1.7 eV on Mn and 1 eV on Np)", "program": "dft", "known_error": "On 18 oxides and halides of Np and Pu in our tests, each left out of the fit of its elements' energies, it missed measured formation enthalpies by 0.04 eV per atom on average, but, partly against estimated enthalpies, it put some halides 0.05 to 0.27 too low."}, "notes": ["A learned potential took the relaxation's first steps, and DFT finished it. No distortion of lower symmetry was looked for, except any that an order of spins or orbitals brings, so the crystal may be unstable against one.", "The values with spin–orbit coupling rest on a further run, with no atom moved and the spins started along c. All the others leave it out.", "The hull is built from a list of measured and predicted phases of these elements, in the same method. Most of those were relaxed by a learned potential and then loosely by DFT, which in a few left the potential's cell as it was.", "The energies of the metals with a U, and of O₂, F₂ and Cl₂, each have a shift that is fitted to measured formation enthalpies.", "In our tests on halides, partly against estimated enthalpies, the method favoured trivalent Np too much, by up to 0.25 eV per atom, which bears on the energy above the hull.", "A label such as Cl1 counts that element's sites, in the structure's order.", "The formation energy is relative to bcc Na, Mn's fitted energy, Np's fitted energy and Cl₂'s fitted energy.", "Our list of phases has no other structure of this formula, so none was compared.", "The moments on neptunium are the spins alone, without the orbital moment, which opposes the spin and is usually as large or larger. The real moments on neptunium, and their order, may be quite different, or they may vanish.", "Neptunium has no stable isotope, so this crystal is radioactive.", "The formation energy isn't corrected for spin–orbit coupling.", "In our tests on five chlorides and bromides, the gap in r²SCAN with a U was up to 1.5 eV too narrow.", "r²SCAN+U can choose the wrong magnetic order, or give one to a crystal that really has none."], "caution": "Some of these results are doubtful; see the notes after them.", "structure": {"cell": {"a": 6.194, "b": 8.04, "c": 6.459, "beta": 93.93}, "sites": [["Na", "2i", 0, 0.2323, 0], ["Mn", "1g", 0.5, 0, 0.5], ["Np", "1h", 0.5, 0.5, 0.5], ["Cl", "2m", 0.2528, 0, 0.1985], ["Cl", "2n", 0.2376, 0.5, 0.1689], ["Cl", "4o", 0.2786, 0.2556, 0.6565]], "relaxed_in": "r²SCAN+U (U = 1.7 eV on Mn and 1 eV on Np)", "before_relaxation": {"source": "a calculated one from the Alexandria database", "space_group": "P2/m", "cell": {"a": 6.323, "b": 8.106, "c": 6.531, "beta": 94.95}, "sites": [["Na", "2i", 0, 0.2333, 0], ["Mn", "1g", 0.5, 0, 0.5], ["Np", "1h", 0.5, 0.5, 0.5], ["Cl", "2m", 0.2523, 0, 0.2074], ["Cl", "2n", 0.2337, 0.5, 0.1729], ["Cl", "4o", 0.29, 0.2541, 0.6561]]}}, "values": {"formation_energy_eV_per_atom": -1.956, "energy_above_hull_meV_per_atom": 37, "band_gap_eV": 1.4, "gap_is_direct": false, "least_direct_gap_eV": 1.43, "density_g_per_cm3": 3.22, "volume_Å3_per_atom": 26.74, "magnetic_order": "ferromagnetic", "kind_of_order_is_decided_in_this_method": false, "net_moment_μB_per_formula_unit": 8.0, "band_gap_with_spin_orbit_eV": 1.41, "dimensions_of_bonding": 3, "is_polar": false, "nearest_neighbours_Å": {"Mn–Cl": 2.39, "Np–Cl": 2.6, "Na–Cl": 2.7}, "neighbours": {"Na": "6 Cl (2 at 2.70, 2 at 2.79 and 2 at 2.91 Å) [NaCl₆ octahedron, angles 79 to 94°]", "Mn": "6 Cl (2 at 2.39 and 4 at 2.70 Å, the nearest two 180° apart) [MnCl₆ octahedron, uneven bonds, angles 81 to 99°]", "Np": "6 Cl (2 at 2.60 and 4 at 2.64 Å) [NpCl₆ octahedron, angles 84 to 96°]", "Cl1": "1 Mn at 2.39 Å and 2 Na at 2.70 Å", "Cl2": "1 Np at 2.60 Å and 2 Na at 2.79 Å", "Cl3": "1 Np at 2.64 Å, 1 Mn at 2.70 Å and 1 Na at 2.91 Å"}, "shortest_distances_of_other_pairs_Å": {"Na–Na": 3.74}, "lowest_mixture_of_other_formulas": [{"formula": "Na2NpCl6", "space_group": "P4_2/mnm", "share_of_atoms": 0.75, "formation_energy_eV_per_atom": -2.111, "structure_is_from": "Alexandria"}, {"formula": "MnCl2", "space_group": "R-3m", "share_of_atoms": 0.25, "formation_energy_eV_per_atom": -1.637, "structure_is_from": "the Materials Project"}], "energy_above_that_mixture_meV_per_atom": 37}, "notes_on_the_results": {"notes": ["Through its 6 Cl, Na shares edges with 2 Na, and corners with 4 Mn and 4 Np. Through its 6 Cl, Mn shares edges with 2 Np, and corners with 8 Na. Through its 6 Cl, Np shares edges with 2 Mn, and corners with 8 Na.", "The magnetic order is undecided, since the lowest states are too close to rank with confidence.", "The gap depends on the order: in r²SCAN+U and on the same k-points, another state, with opposed spins and no net moment, has a gap that is 0.12 eV wider.", "Occupations of the d and f shells' natural orbitals, out of 1 for each spin, with U = 1.7 eV on Mn and 1 eV on Np: Mn, majority 1.00 × 4, 0.98 and minority 0.11, 0.06, 0.03 × 2, 0.01; Np, majority 1.00 × 3, 0.16, 0.15, 0.14, 0.00 and minority 0.10 × 2, 0.08, 0.03 × 3, 0.00. These 5f orbitals are found without spin–orbit coupling, which would mix them, so the real states are combinations of them.", "The electrons with a U may settle in several states, and this is the lowest that a search found in this cell.", "The band gap is indirect, from a point near k = (0.35, 0.5, 0.15) to the zone-boundary point k = (0, 0.5, 0). Both edges of the gap belong to the majority spin. The least direct gap within one spin lies at a point near k = (0.3, 0.5, 0.2). Here k is in the reciprocal axes of the conventional cell."]}, "run_times": {"relaxation_and_ground_state": ["The learned potential PET-OMat, first guess at the structure, which DFT may not use (12 atoms): 13 s on 4 vCPUs (AMD EPYC).", "r²SCAN+U single point, 18 runs (spin-polarised): from 24 s (12 atoms, 16 k-points, light settings) to 88 s (24 atoms, 12 k-points, light settings) on 4 vCPUs, summing to 18 min.", "r²SCAN+U single point, 4 runs (spin-polarised): from 44 s (12 atoms, 128 k-points) to 78 s (24 atoms, 64 k-points) on 16 vCPUs (Intel Xeon), summing to 4.0 min.", "r²SCAN+U search for the lowest filling of the orbitals, 2 runs (12 atoms, 8 k-points, spin-polarised, light settings): 32 to 44 s each on 4 vCPUs (Intel Xeon).", "r²SCAN+U relaxation (12 atoms, 36 k-points, spin-polarised, 12 steps): 1.9 min on 16 vCPUs (Intel Xeon).", "r²SCAN+U single point with band energies, 3 runs (12 atoms, 128 k-points, spin-polarised): from 38 s (bands at 11 k-points) to 53 s (bands at 53 k-points) on 16 vCPUs (Intel Xeon), summing to 2.3 min.", "r²SCAN+U single point with band energies (12 atoms, 24 k-points, bands at 20 k-points, spin-polarised): 54 s on 4 vCPUs (Intel Xeon).", "r²SCAN+U+SOC single point with band energies (12 atoms, 24 k-points, bands at 20 k-points): 2.2 min on 16 vCPUs (Intel Xeon).", "Together these used 4.2 vCPU-hours."]}}